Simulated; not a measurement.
{"formula": "Fr2RbBr3", "space_group": "P-3m1", "property": "band gap", "method": {"name": "HSE06, without phonons or spin–orbit coupling, but for the values that name the coupling", "program": "dft"}, "notes": ["The change that spin–orbit coupling makes to the gap is from HSE06 made self-consistent with it.", "The remaining notes are on the crystal's structure and ground state.", "Nearly all the compounds of Fr from which the hull is built are copies of like elements' compounds, so a missing competing phase is likelier than usual."], "values": {"band_gap_eV": 5.15, "gap_type": "direct", "valence_top_at": "Γ", "conduction_bottom_at": "Γ", "least_direct_gap_eV": 5.15, "band_gap_with_spin_orbit_eV": 4.92, "gap_type_with_spin_orbit": "indirect, but nearly direct", "least_direct_gap_with_spin_orbit_eV": 4.94}, "structure": {"cell": {"a": 5.053, "c": 12.607}, "sites": [["Fr", "2d", "1/3", "2/3", 0.3238], ["Rb", "1a", 0, 0, 0], ["Br", "1b", 0, 0, 0.5], ["Br", "2d", "1/3", "2/3", 0.8528]], "relaxed_in": "r²SCAN+rVV10", "starting_structure": "a guess, made by putting other elements into another crystal's structure, with its cell estimated from like compounds, by learned potentials and a fit to DFT's volumes"}, "ground_state": {"method": "r²SCAN+rVV10", "program": "dft", "energy_above_hull_meV_per_atom": 42, "band_gap_eV": 4.47, "band_gap_with_spin_orbit_eV": 4.27, "magnetic_order": "none"}, "notes_on_the_results": {"on_the_method": {"known_error": "In our tests on ten ionic halides to which it gave 4 to 6 eV, HSE06 was 1.1 to 2.6 eV narrower than the measured band gap."}}, "run_times": {"this_property": ["HSE06 single point with band energies (6 atoms, 36 k-points, bands at 5 k-points): 28 s on 16 vCPUs (Intel Xeon).", "HSE06 single point (6 atoms, 36 k-points): 19 s on 16 vCPUs (Intel Xeon).", "HSE06+SOC single point (6 atoms, 36 k-points): 3.0 min on 32 vCPUs (Intel Xeon).", "Together these used 1.8 vCPU-hours."]}}